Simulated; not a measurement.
{"formula": "Ta2Mo2O11", "space_group": "R-3m", "property": "shifts of the vibrations at Γ with pressure", "method": {"name": "harmonic modes at Γ, from force constants by displacements in r²SCAN+rVV10, in cells with 2% less and more volume, with the shape and atoms relaxed", "program": "The DFT code, with our own scripts for the modes and their slopes", "known_error": "In our tests on 14 insulators without moments, half of 62 measured slopes, all under 10 cm⁻¹ per GPa, were met within 0.4, and nine in ten within 1.1."}, "notes": ["A Grüneisen parameter is −d ln ν/d ln V, and a slope is that times the frequency over the bulk modulus, both at zero pressure and 0 K.", "A line whose frequency is imaginary or zero is given no shift.", "Under 50 cm⁻¹ neither a Grüneisen parameter nor a slope counts as a value, since a small error in the forces can change them much.", "In our tests, two codes' Grüneisen parameters differed by up to 0.15 for lines above 170 cm⁻¹, and mostly by up to 0.4 for those from 90 to 150, and none under 90 was compared. For a line near 90 cm⁻¹ that pressure softens fast, they were −5.9 and −4.4.", "Polar modes are taken at their transverse frequencies.", "A negative frequency is an imaginary one.", "Wavevectors q are in the reciprocal axes of the conventional cell.", "The values leave out spin–orbit coupling.", "The remaining notes are on the crystal's structure and ground state.", "In a wide-gap oxide of Ti, V, Nb, Ta, Mo or W, the gap in r²SCAN+rVV10 is typically 0 to 15% below the measured edge of absorption, by our tests.", "With spin–orbit coupling a gap in r²SCAN+rVV10 is usually too narrow, so it needn't be nearer the real one than the gap without."], "caution": "Some of these results are doubtful; see the notes after them.", "values": {"highest_mode_slope_cm-1_per_GPa": 7.6, "highest_mode_gruneisen_parameter": 0.26, "least_gruneisen_parameter_of_modes_from_50_cm-1": -0.55, "modes": [{"frequency_cm-1": -28, "symmetry": "Eu", "allowed_in": "infrared", "gruneisen_parameter": null, "slope_cm-1_per_GPa": null, "kinetic_energy_and_motion": "O 86%"}, {"frequency_cm-1": 48, "symmetry": "A1u", "allowed_in": "neither Raman nor infrared", "gruneisen_parameter": null, "slope_cm-1_per_GPa": null, "kinetic_energy_and_motion": "O 100%"}, {"frequency_cm-1": 82, "symmetry": "Eg", "allowed_in": "Raman", "gruneisen_parameter": -0.2, "slope_cm-1_per_GPa": -0.4, "kinetic_energy_and_motion": "O 56%, Mo 42%"}, {"frequency_cm-1": 131, "symmetry": "A2g", "allowed_in": "neither Raman nor infrared", "gruneisen_parameter": 1.5, "slope_cm-1_per_GPa": 5.4, "kinetic_energy_and_motion": "O 100%"}, {"frequency_cm-1": 136, "symmetry": "Eu", "allowed_in": "infrared", "gruneisen_parameter": 0.2, "slope_cm-1_per_GPa": 0.7, "kinetic_energy_and_motion": "O 48%, Ta 40%"}, {"frequency_cm-1": 153, "symmetry": "A1g", "allowed_in": "Raman", "gruneisen_parameter": 0.7, "slope_cm-1_per_GPa": 2.7, "kinetic_energy_and_motion": "Mo 56%, O 23%, Ta 21%"}, {"frequency_cm-1": 168, "symmetry": "Eu", "allowed_in": "infrared", "gruneisen_parameter": 0.0, "slope_cm-1_per_GPa": 0.2, "kinetic_energy_and_motion": "O 96%"}, {"frequency_cm-1": 174, "symmetry": "Eg", "allowed_in": "Raman", "gruneisen_parameter": -0.49, "slope_cm-1_per_GPa": -2.3, "kinetic_energy_and_motion": "O 82%"}, {"frequency_cm-1": 177, "symmetry": "A1u", "allowed_in": "neither Raman nor infrared", "gruneisen_parameter": -0.2, "slope_cm-1_per_GPa": -1.0, "kinetic_energy_and_motion": "O 100%"}, {"frequency_cm-1": 196, "symmetry": "A2u", "allowed_in": "infrared", "gruneisen_parameter": 0.01, "slope_cm-1_per_GPa": 0.0, "kinetic_energy_and_motion": "Mo 50%, Ta 36%"}, {"frequency_cm-1": 239, "symmetry": "Eg", "allowed_in": "Raman", "gruneisen_parameter": 0.28, "slope_cm-1_per_GPa": 1.8, "kinetic_energy_and_motion": "Ta 91%"}, {"frequency_cm-1": 246, "symmetry": "A1g", "allowed_in": "Raman", "gruneisen_parameter": 0.1, "slope_cm-1_per_GPa": 0.7, "kinetic_energy_and_motion": "Ta 64%, Mo 24%"}, {"frequency_cm-1": 267, "symmetry": "Eu", "allowed_in": "infrared", "gruneisen_parameter": 0.26, "slope_cm-1_per_GPa": 1.8, "kinetic_energy_and_motion": "O 96%"}, {"frequency_cm-1": 311, "symmetry": "A2u", "allowed_in": "infrared", "gruneisen_parameter": -0.55, "slope_cm-1_per_GPa": -4.6, "kinetic_energy_and_motion": "O 83%"}, {"frequency_cm-1": 321, "symmetry": "Eg", "allowed_in": "Raman", "gruneisen_parameter": -0.01, "slope_cm-1_per_GPa": -0.1, "kinetic_energy_and_motion": "O 99%"}, {"frequency_cm-1": 341, "symmetry": "Eu", "allowed_in": "infrared", "gruneisen_parameter": -0.14, "slope_cm-1_per_GPa": -1.3, "kinetic_energy_and_motion": "O 72%, Mo 27%"}, {"frequency_cm-1": 368, "symmetry": "Eg", "allowed_in": "Raman", "gruneisen_parameter": 0.4, "slope_cm-1_per_GPa": 4.0, "kinetic_energy_and_motion": "O 76%, Mo 24%"}, {"frequency_cm-1": 380, "symmetry": "A1g", "allowed_in": "Raman", "gruneisen_parameter": 0.1, "slope_cm-1_per_GPa": 1.0, "kinetic_energy_and_motion": "O 85%"}, {"frequency_cm-1": 381, "symmetry": "Eu", "allowed_in": "infrared", "gruneisen_parameter": 0.14, "slope_cm-1_per_GPa": 1.4, "kinetic_energy_and_motion": "O 98%"}, {"frequency_cm-1": 382, "symmetry": "A2u", "allowed_in": "infrared", "gruneisen_parameter": -0.08, "slope_cm-1_per_GPa": -0.8, "kinetic_energy_and_motion": "O 99%"}, {"frequency_cm-1": 631, "symmetry": "Eu", "allowed_in": "infrared", "gruneisen_parameter": 0.62, "slope_cm-1_per_GPa": 10.6, "kinetic_energy_and_motion": "O 98%"}, {"frequency_cm-1": 762, "symmetry": "Eu", "allowed_in": "infrared", "gruneisen_parameter": 0.39, "slope_cm-1_per_GPa": 7.9, "kinetic_energy_and_motion": "O 82%, Mo 17%; stretches Mo–O"}, {"frequency_cm-1": 766, "symmetry": "Eg", "allowed_in": "Raman", "gruneisen_parameter": 0.38, "slope_cm-1_per_GPa": 7.8, "kinetic_energy_and_motion": "O 81%, Mo 19%; stretches Mo–O"}, {"frequency_cm-1": 837, "symmetry": "A2u", "allowed_in": "infrared", "gruneisen_parameter": 0.27, "slope_cm-1_per_GPa": 6.0, "kinetic_energy_and_motion": "O 91%; stretches Mo–O"}, {"frequency_cm-1": 970, "symmetry": "A1g", "allowed_in": "Raman", "gruneisen_parameter": -0.06, "slope_cm-1_per_GPa": -1.5, "kinetic_energy_and_motion": "O 81%, Mo 19%; stretches Mo–O"}, {"frequency_cm-1": 1007, "symmetry": "A2u", "allowed_in": "infrared", "gruneisen_parameter": 0.1, "slope_cm-1_per_GPa": 2.8, "kinetic_energy_and_motion": "O 90%; stretches Mo–O"}, {"frequency_cm-1": 1021, "symmetry": "A1g", "allowed_in": "Raman", "gruneisen_parameter": 0.22, "slope_cm-1_per_GPa": 6.0, "kinetic_energy_and_motion": "O 99%; stretches Mo–O"}, {"frequency_cm-1": 1061, "symmetry": "A2u", "allowed_in": "infrared", "gruneisen_parameter": 0.26, "slope_cm-1_per_GPa": 7.6, "kinetic_energy_and_motion": "O 98%"}], "bulk_modulus_GPa": 37, "percent_change_of_axes_for_1_percent_of_volume": {"a": 0.04, "c": 0.92}}, "structure": {"cell": {"a": 5.639, "c": 24.921}, "sites": [["Ta", "6c", 0, 0, 0.127], ["Mo", "6c", 0, 0, 0.3842], ["O", "6c", 0, 0, 0.3159], ["O", "9d", 0.5, 0, 0.5], ["O", "18h", 0.1615, 0.8385, 0.0751]], "relaxed_in": "r²SCAN+rVV10", "starting_structure": "a calculated one from the Materials Project"}, "ground_state": {"method": "r²SCAN+rVV10", "program": "dft", "energy_above_hull_meV_per_atom": 16, "magnetic_order": "none"}, "notes_on_the_results": {"notes": ["The lowest frequency is too near zero to tell whether the crystal would distort, since for such a vibration a real one under 60 cm⁻¹ can't be told from an imaginary one.", "Its harmonic spectrum, by frozen waves, has a mode of 39i cm⁻¹ at q = (0, 0, 3/2), so the crystal may distort at 0 K, and all of this is for the undistorted structure."]}, "run_times": {"this_property": ["r²SCAN+rVV10 relaxation in a fixed cell, 5 runs (15 atoms, 196 k-points): from 8 s (1 step) to 14 s (5 steps) on 16 vCPUs (AMD EPYC), summing to 56 s.", "r²SCAN+rVV10 finite-difference Γ-point phonons with their ground state, 3 runs (15 atoms, 49 k-points): 39 to 47 s each on 16 vCPUs (AMD EPYC), summing to 2.1 min.", "Together these used 49 vCPU-minutes."]}}